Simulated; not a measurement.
{"formula": "W2Co3Ir3", "space_group": "Pm", "property": "plasma frequency and Fermi velocity", "method": {"name": "r²SCAN", "program": "The DFT code and BoltzTraP2 26.3.1", "known_error": "In our tests on 28 metals, its plasma frequencies missed the measured ones by 13% in the median and were mostly too high, most of all in the magnets Fe and FeSn, at 1.7 and 2.6 times the measured."}, "notes": ["BoltzTraP2 interpolated the bands from 276 irreducible k-points. The sums over the Fermi surface are at 300 K, without spin–orbit coupling. The plasma frequency is Drude's, unscreened. All electrons are taken to have one mean free path λ, which isn't calculated. Correlations that make electrons heavier are left out.", "These are the figures of the magnetic order that is given, and can change much with that order.", "The remaining notes are on the crystal's structure and ground state.", "r²SCAN puts the magnetic metals Cr, Fe and Co too low in energy beside many of their compounds, so one that has been made can seem unstable, most of all where that element is among its competing phases.", "r²SCAN can give a metal moments that are too large, or that the real one lacks, and can choose the wrong order."], "caution": "The crystal's structure or ground state is in some doubt; see the notes after the results.", "values": {"plasma_frequency_eV": 2.3, "rms_fermi_velocity_1e5_m_per_s": 2.27, "resistivity_times_mean_free_path_1e-16_ohm_m2": 25.1, "lowest_plasma_frequency_eV": 2.09, "highest_plasma_frequency_eV": 2.51, "resistivity_times_mean_free_path_along_best_axis_1e-16_ohm_m2": 20.8, "resistivity_times_mean_free_path_along_worst_axis_1e-16_ohm_m2": 33.2}, "structure": {"cell": {"a": 5.32, "b": 4.275, "c": 5.335, "beta": 119.46}, "sites": [["W", "1a", 0, 0, 0], ["W", "1b", 0.3229, 0.5, 0.6617], ["Co", "1a", 0.4804, 0, 0.9881], ["Co", "1a", 0.991, 0, 0.496], ["Co", "1b", 0.328, 0.5, 0.1523], ["Ir", "1a", 0.4844, 0, 0.4819], ["Ir", "1b", 0.82, 0.5, 0.1598], ["Ir", "1b", 0.8375, 0.5, 0.6591]], "relaxed_in": "r²SCAN", "starting_structure": "a calculated one from the Open Quantum Materials Database"}, "ground_state": {"method": "r²SCAN", "program": "dft", "energy_above_hull_meV_per_atom": 50, "magnetic_order": "antiferromagnetic", "kind_of_order_is_decided_in_this_method": false}, "notes_on_the_results": {"notes": ["The plasma frequency is 2.51 eV at 9° from [101], 2.27 along b and 2.09 at 9° from [10−1], with a root mean square of 2.30. On their own k-mesh, these sums have 0.52 states per eV and atom at the Fermi level.", "The resistivity times λ is 20.8 × 10⁻¹⁶ Ω m² along [101], 24.3 along b and 33.2 along [10−1], with a harmonic mean of 25.1.", "The remaining notes are on the crystal's structure and ground state.", "The magnetic order is undecided, since the lowest states are too close to rank with confidence."]}, "run_times": {"this_property": ["r²SCAN single point with band energies, 3 runs (16 atoms, 420 k-points, spin-polarised): from 71 s (bands at 105 k-points) to 1.7 min (bands at 276 k-points) on 16 vCPUs (AMD EPYC), summing to 4.6 min.", "BoltzTraP2, band interpolation and Boltzmann transport, 2 runs (16 atoms): 5 s (20 bands, 276 irreducible k-points) and 6 s (18 bands, 105 irreducible k-points) on 4 vCPUs (AMD EPYC).", "Together these used 75 vCPU-minutes."]}}